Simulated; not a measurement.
{"material": "amorphous SiO₂/largely crystalline HfO₂ with an oxide layer of 75% Gd and 25% Th", "family": "dipole layers between amorphous silica and largely crystalline hafnia", "design": {"dopant": "Gd", "codopant": "Th", "share": 25}, "added_cations_1e14_per_cm2": {"Gd": 5.44, "Th": 1.81}, "method": "Learned potentials made this structure. NEP89 quenched the two films, and PET-MAD relaxed them, and then, with every mass set to 25 u, melted the middle of the stack at 5000 K, held it at 3200 K for 4.5 ps, cooled it to 1400 K in 9 ps and then to 100 K, and relaxed it. r²SCAN in VASP at 420 eV (PAW, Γ point, dipole correction) then relaxed it for up to 12 steps, towards 0.12 eV/Å. Atoms tagged 0 stayed where the potentials put them, and those tagged 2 moved as one body. A threshold shift is the vacuum step of a blank, which is the same stack with a layer of HfO₂, less this stack's. The learned potential is poor for open 4f shells, so it melted Y in place of Gd, and only the DFT relaxation tells the two apart. There Gd is trivalent, with its 4f electrons held in the core, so their levels are left out of the gap. Our DFT code has no PAW file of Eu, Gd or Yb with 4f in the core, so VASP calculated these cells. The undoped ones are our DFT code's.", "check_against_measurements": "This method missed its check: for six elements, differences between mean shifts were 0.32 V off, where 0.25 was allowed and predicting no change gives 0.44. That supports a large change's direction, and not its size. The other quantities are unchecked. Measured with Gd alone, in other stacks: about −0.35 V from a cap of unknown dose, though +0.11 V without the gate's silicon overlayer (Caraveo-Frescas et al., Applied Physics Letters, 2012). No measured shift was compared for Th.", "limits": "There is no silicon channel, gate metal or fixed charge, and the layer was put at the interface by hand. The potentials have no explicit long-range electrostatics. PET-MAD's energies favour large dipoles more than r²SCAN's do, so it probably exaggerates differences between layers. The slab's free faces can set its gap. The melt's height is fixed by an assumed volume for each oxide, which the added thickness mostly repeats.", "note": "This is one small glass. Its step scatters from glass to glass by 0.6 to 1.2 V, depending on the layer, so only the mean of many is a prediction. A state's shares are of its weight inside VASP's PAW spheres, and another division would give other shares.", "zero_of_the_shifts": "The blank only adds HfO₂ to HfO₂, which should shift nothing, yet its vacuum step lies 0.26 ± 0.05 V from that of the stack with no layer, for an unknown cause. So the zero of these shifts is unsure by about that much, and those from the blank were mostly more negative than the measured ones.", "threshold_shift_of_all_cells_V": {"mean": -0.355, "standard_error": 0.073, "cells": 128, "mean_from_the_stack_with_no_layer": -0.09}, "r2SCAN": {"vacuum_step_hafnia_less_silica_eV": -1.804, "slab_gap_eV": 3.873, "highest_filled_state_shares": {"Si": 0.01, "O": 0.95, "Hf": 0.02, "Gd": 0.01, "Th": 0.01}, "lowest_empty_state_shares": {"Si": 0.0, "O": 0.13, "Hf": 0.87, "Gd": 0.0, "Th": 0.0}, "threshold_shift_V": 0.276, "largest_force_left_eV_per_angstrom": 0.143, "dopants": {"Gd": {"effective_coordination_number": 4.92, "oxygen_bond_angstrom": 2.273, "share_of_its_oxygens_on_Si": 0.42, "share_of_its_oxygens_on_Hf": 0.54}, "Th": {"effective_coordination_number": 5.98, "oxygen_bond_angstrom": 2.352, "share_of_its_oxygens_on_Si": 0.55, "share_of_its_oxygens_on_Hf": 0.18}}, "Si_O_Si_bridges": 41, "oxygens_on_one_Si": 15, "O_O_bonds": 0}, "structure_from_the_learned_potentials": {"cell_angstrom": [10.5, 10.5, 29.0], "elements": "Si O O O O O O O O O Si O Si O O Si Si Si O O O O Si O O O O O Si O O Si O O O Si Si O O O O O O O O Si O Si O O Si Si Si O Si Si Si Si O O Si O O Si O O O Si O O Si O O O Hf Hf Hf O O Hf Hf O O O O Hf O O O Hf O O Hf O O O Hf O O Hf Hf Hf O Hf O O O O Hf O Hf O O O Hf Hf O O O O Hf O Hf O Hf O O O O Hf O O O O O O O Hf O O O O Hf Hf O Gd O O Gd O Gd O Gd Gd Th Th O O O O O O O Gd O", "tags": "101111111000101100001001001001001111110001001000101111111000110011000111211211111111222211121212121221211221222221112122212122121222112111211222111111111111111111111", "positions_angstrom": [[6.642, 4.109, 11.556], [1.604, 3.578, 8.517], [9.037, 1.522, 9.627], [3.002, 3.309, 10.663], [9.705, 7.593, 11.373], [8.146, 9.596, 9.654], [9.503, 1.303, 12.368], [5.424, 3.059, 11.969], [5.342, 9.351, 10.676], [5.848, 6.997, 8.88], [1.526, 3.075, 6.984], [8.261, 9.441, 5.252], [9.291, 2.247, 11.059], [1.726, 1.472, 6.918], [2.146, 1.027, 17.991], [1.404, 7.326, 16.805], [8.939, 3.014, 5.899], [4.393, 4.19, 6.926], [9.164, 0.213, 7.376], [5.529, 4.785, 5.867], [4.473, 1.248, 10.278], [5.599, 0.946, 6.081], [9.341, 0.075, 5.758], [10.023, 6.658, 13.653], [7.541, 5.536, 7.437], [2.897, 3.779, 6.32], [4.5, 9.562, 15.849], [0.413, 10.182, 5.496], [8.28, 0.438, 8.696], [1.753, 7.212, 12.218], [4.138, 5.215, 8.158], [7.196, 8.347, 5.885], [1.329, 5.217, 10.648], [7.633, 8.821, 12.368], [0.077, 9.291, 9.82], [0.152, 7.766, 12.643], [1.562, 9.034, 9.273], [6.95, 5.198, 12.681], [1.435, 9.415, 7.736], [3.192, 10.084, 5.848], [8.231, 4.339, 5.195], [0.131, 9.278, 13.121], [5.116, 2.912, 7.622], [6.744, 0.899, 8.411], [8.586, 7.038, 9.421], [7.1, 5.345, 5.877], [7.702, 2.66, 6.922], [7.386, 6.855, 8.381], [2.763, 9.83, 10.02], [7.171, 6.848, 5.197], [1.53, 3.694, 10.128], [4.933, 5.778, 9.485], [4.062, 2.335, 11.415], [8.033, 3.277, 11.241], [4.34, 10.238, 9.728], [9.197, 8.418, 10.084], [6.052, 9.184, 12.161], [1.708, 10.411, 6.48], [7.702, 8.119, 7.414], [9.097, 1.572, 5.107], [7.568, 1.552, 16.702], [2.178, 1.305, 15.23], [4.488, 10.1, 8.077], [6.295, 1.896, 7.219], [1.849, 7.459, 9.472], [5.828, 6.472, 15.725], [5.653, 8.899, 5.902], [4.717, 10.113, 6.468], [10.487, 3.394, 6.41], [3.275, 1.81, 12.727], [2.226, 6.546, 10.737], [3.825, 6.258, 10.602], [4.547, 6.018, 23.893], [1.208, 6.002, 20.086], [7.133, 6.21, 17.269], [5.986, 9.521, 22.366], [9.952, 0.795, 19.78], [0.871, 2.248, 20.296], [2.781, 7.349, 17.736], [7.364, 8.017, 19.765], [1.71, 7.947, 19.589], [10.192, 0.412, 17.899], [6.673, 2.224, 17.888], [5.976, 4.653, 18.116], [2.105, 6.02, 23.842], [0.735, 2.52, 22.361], [9.798, 9.52, 23.893], [4.871, 0.771, 22.075], [0.64, 3.417, 18.001], [6.893, 0.808, 19.557], [6.852, 6.037, 20.26], [10.12, 7.77, 22.078], [4.708, 2.85, 18.374], [4.872, 7.769, 22.079], [8.426, 7.722, 18.021], [10.121, 4.271, 22.077], [9.239, 9.317, 16.906], [2.105, 2.52, 23.834], [0.817, 9.685, 20.252], [8.651, 4.268, 23.47], [5.988, 2.52, 22.371], [9.737, 4.345, 16.8], [9.798, 6.019, 23.892], [7.37, 4.138, 19.714], [6.048, 9.499, 20.204], [4.871, 4.269, 22.078], [2.147, 0.768, 21.879], [6.01, 2.634, 20.232], [0.736, 6.021, 22.367], [2.105, 9.524, 23.839], [3.399, 4.267, 23.467], [7.356, 2.522, 23.849], [7.399, 4.265, 21.886], [0.501, 8.275, 17.793], [1.831, 4.03, 19.521], [0.728, 1.654, 16.556], [7.399, 0.775, 21.886], [3.064, 9.842, 13.528], [7.398, 7.77, 21.885], [4.546, 9.519, 23.89], [3.399, 0.768, 23.464], [8.507, 9.864, 19.872], [5.985, 6.018, 22.368], [8.304, 8.696, 15.272], [3.4, 7.768, 23.468], [7.356, 9.523, 23.839], [8.612, 4.94, 18.398], [2.149, 4.271, 21.88], [3.286, 4.452, 18.24], [8.65, 7.769, 23.469], [9.799, 2.518, 23.89], [10.12, 0.769, 22.075], [4.46, 2.844, 16.348], [8.917, 2.458, 16.664], [4.546, 2.517, 23.893], [0.403, 3.491, 15.294], [0.74, 5.852, 16.6], [2.78, 0.737, 19.784], [7.356, 6.021, 23.841], [7.633, 0.067, 17.501], [8.508, 2.189, 19.796], [2.148, 7.769, 21.884], [0.736, 9.52, 22.365], [8.651, 0.769, 23.469], [5.423, 7.871, 12.919], [1.079, 5.334, 14.402], [1.618, 7.864, 15.323], [6.956, 1.265, 15.25], [4.231, 5.031, 16.342], [3.371, 2.663, 19.951], [7.594, 6.824, 13.915], [3.156, 5.648, 14.622], [4.57, 9.117, 17.963], [1.26, 0.593, 13.384], [4.462, 1.036, 14.662], [3.718, 7.967, 14.323], [10.098, 0.287, 15.39], [4.762, 0.759, 18.794], [5.928, 0.041, 13.071], [5.966, 7.599, 18.33], [6.012, 4.775, 10.171], [0.296, 2.92, 10.844], [3.249, 9.189, 19.679], [8.338, 10.437, 13.8], [8.403, 5.574, 15.803]]}, "structure_after_r2SCAN": {"cell_angstrom": [10.5, 10.5, 29.0], "elements": "Si O O O O O O O O O Si O Si O O Si Si Si O O O O Si O O O O O Si O O Si O O O Si Si O O O O O O O O Si O Si O O Si Si Si O Si Si Si Si O O Si O O Si O O O Si O O Si O O O Hf Hf Hf O O Hf Hf O O O O Hf O O O Hf O O Hf O O O Hf O O Hf Hf Hf O Hf O O O O Hf O Hf O O O Hf Hf O O O O Hf O Hf O Hf O O O O Hf O O O O O O O Hf O O O O Hf Hf O Gd O O Gd O Gd O Gd Gd Th Th O O O O O O O Gd O", "tags": "101111111000101100001001001001001111110001001000101111111000110011000111211211111111222211121212121221211221222221112122212122121222112111211222111111111111111111111", "positions_angstrom": [[6.722, 3.994, 11.435], [1.604, 3.578, 8.517], [9.136, 1.526, 9.541], [3.117, 3.307, 10.572], [9.899, 7.308, 11.298], [8.142, 9.598, 9.556], [9.637, 1.215, 12.236], [5.54, 2.914, 11.836], [5.347, 9.217, 10.535], [5.848, 6.997, 8.88], [1.526, 3.075, 6.984], [8.261, 9.441, 5.252], [9.398, 2.201, 10.976], [1.726, 1.472, 6.918], [2.325, 0.759, 17.68], [1.617, 7.071, 16.384], [8.939, 3.014, 5.899], [4.393, 4.19, 6.926], [9.164, 0.213, 7.376], [5.529, 4.785, 5.867], [4.458, 1.139, 10.242], [5.599, 0.946, 6.081], [9.341, 0.075, 5.758], [10.313, 6.41, 13.586], [7.541, 5.536, 7.437], [2.897, 3.779, 6.32], [4.698, 9.304, 15.424], [0.413, 10.182, 5.496], [8.28, 0.438, 8.696], [1.927, 7.194, 12.121], [4.138, 5.215, 8.158], [7.196, 8.347, 5.885], [1.43, 5.161, 10.718], [7.969, 8.763, 11.766], [0.018, 9.231, 9.956], [0.303, 7.58, 12.574], [1.45, 8.992, 9.277], [6.996, 5.013, 12.608], [1.435, 9.415, 7.736], [3.192, 10.084, 5.848], [8.231, 4.339, 5.195], [0.19, 9.105, 12.999], [5.116, 2.912, 7.622], [6.744, 0.899, 8.411], [8.434, 7.05, 9.554], [7.1, 5.345, 5.877], [7.702, 2.66, 6.922], [7.386, 6.855, 8.381], [2.715, 9.746, 10.016], [7.171, 6.848, 5.197], [1.615, 3.666, 10.108], [4.981, 5.753, 9.453], [4.136, 2.288, 11.316], [8.143, 3.228, 11.145], [4.292, 10.139, 9.694], [9.031, 8.403, 10.345], [6.317, 9.076, 11.845], [1.708, 10.411, 6.48], [7.702, 8.119, 7.414], [9.097, 1.572, 5.107], [7.774, 1.374, 16.437], [2.341, 0.96, 14.989], [4.488, 10.1, 8.077], [6.295, 1.896, 7.219], [1.821, 7.403, 9.375], [6.042, 6.182, 15.478], [5.653, 8.899, 5.902], [4.717, 10.113, 6.468], [10.487, 3.394, 6.41], [3.335, 1.83, 12.642], [2.28, 6.532, 10.631], [3.88, 6.258, 10.569], [4.683, 5.69, 23.526], [1.347, 5.685, 19.749], [7.306, 5.875, 17.03], [6.122, 9.193, 22.0], [10.081, 0.467, 19.487], [1.008, 1.927, 19.945], [2.957, 6.997, 17.381], [7.51, 7.716, 19.424], [1.852, 7.622, 19.216], [10.4, 0.11, 17.63], [6.86, 2.028, 17.62], [6.114, 4.363, 17.822], [2.241, 5.692, 23.475], [0.871, 2.192, 21.994], [9.933, 9.192, 23.526], [5.007, 0.443, 21.708], [0.867, 3.185, 17.651], [7.028, 0.5, 19.212], [7.069, 5.711, 19.867], [10.256, 7.442, 21.712], [4.853, 2.583, 18.061], [5.008, 7.441, 21.713], [8.586, 7.428, 17.715], [10.257, 3.943, 21.71], [9.408, 9.062, 16.643], [2.241, 2.192, 23.468], [0.927, 9.323, 19.907], [8.787, 3.94, 23.103], [6.124, 2.192, 22.004], [9.996, 4.127, 16.447], [9.933, 5.691, 23.526], [7.546, 3.779, 19.341], [6.188, 9.196, 19.871], [5.007, 3.94, 21.712], [2.283, 0.439, 21.512], [6.152, 2.315, 19.907], [0.872, 5.692, 22.0], [2.241, 9.195, 23.473], [3.535, 3.939, 23.1], [7.492, 2.194, 23.482], [7.535, 3.937, 21.519], [0.664, 7.935, 17.424], [2.002, 3.72, 19.226], [0.894, 1.373, 16.29], [7.535, 0.447, 21.519], [3.344, 9.716, 13.104], [7.534, 7.441, 21.518], [4.682, 9.191, 23.524], [3.535, 0.44, 23.098], [8.643, 9.547, 19.512], [6.121, 5.69, 22.002], [8.459, 8.493, 15.012], [3.536, 7.44, 23.102], [7.492, 9.195, 23.473], [8.802, 4.586, 18.054], [2.285, 3.943, 21.514], [3.47, 4.185, 18.015], [8.786, 7.441, 23.102], [9.935, 2.19, 23.523], [10.256, 0.441, 21.708], [4.586, 2.624, 16.052], [9.142, 2.24, 16.4], [4.682, 2.189, 23.526], [0.589, 3.155, 14.952], [1.004, 5.59, 16.069], [2.951, 0.427, 19.442], [7.492, 5.693, 23.475], [7.82, -0.132, 17.208], [8.653, 1.858, 19.482], [2.284, 7.441, 21.518], [0.872, 9.192, 21.998], [8.787, 0.441, 23.103], [5.888, 7.771, 12.731], [1.32, 4.833, 13.795], [1.952, 7.852, 15.043], [7.119, 1.13, 14.997], [4.317, 4.864, 16.077], [3.523, 2.337, 19.636], [7.814, 6.57, 13.795], [3.316, 5.465, 14.244], [4.718, 8.812, 17.561], [1.438, 0.398, 13.096], [4.636, 0.827, 14.404], [3.894, 7.76, 13.841], [10.213, 0.052, 15.194], [4.938, 0.47, 18.43], [6.269, -0.104, 12.79], [6.128, 7.3, 18.01], [6.043, 4.711, 10.104], [0.418, 2.882, 10.861], [3.364, 8.881, 19.297], [8.528, 10.307, 13.596], [8.589, 5.304, 15.551]]}, "run_times": ["melt and quench of 2 cells with the learned potential PET-MAD, 64 runs (165 atoms): 2,091 to 6,829 s each on 4 vCPUs (AMD EPYC, Intel Xeon).", "r²SCAN relaxation in VASP, 128 runs (165 atoms): 1,042 to 4,880 s each on 16 vCPUs (AMD EPYC, Intel Xeon).", "HSE06 single point in VASP, 4 runs (165 atoms): 1,781 to 2,546 s each on 16 vCPUs (AMD EPYC)."]}